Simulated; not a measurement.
{"formula": "LaMg4Ag5", "space_group": "P4/mmm", "property": "Bader charges", "method": {"name": "r²SCAN, with Bader's analysis of the density", "program": "our DFT code", "known_error": "In our tests on over 100 crystals, our DFT code's and VASP's mean charges of an element differed by 0.01 e in the median, and by about 0.3 e at most, in perchlorates, where our DFT code's match a calculation with all the electrons."}, "notes": ["Sites are numbered by element in the order of the structure's list, and are given only where an element's atoms differ by 0.05 e or more.", "A Bader charge is not an oxidation state: in a salt it's usually smaller, and in an alloy it also counts how the atoms share the space.", "Our own script averages the atoms' charges, and gives any maximum of the density on a bond between two like atoms of a non-metal or metalloid to those atoms.", "Electrons between the atoms, as in an electride, count as an atom's unless the density has a maximum there."], "values": {"mean_charges_e": {"La": 1.06, "Mg": 1.54, "Ag": -1.45}, "charges_of_unlike_sites_e": {"Ag1": -1.55, "Ag2": -1.32, "Ag3": -1.52}, "mean_basin_volumes_Å3": {"La": 24.1, "Mg": 6.4, "Ag": 29.4}}, "structure": {"cell": {"a": 3.358, "c": 17.459}, "sites": [["La", "1a", 0, 0, 0], ["Mg", "2g", 0, 0, 0.2215], ["Mg", "2g", 0, 0, 0.4078], ["Ag", "1d", 0.5, 0.5, 0.5], ["Ag", "2h", 0.5, 0.5, 0.1323], ["Ag", "2h", 0.5, 0.5, 0.3158]], "relaxed_in": "r²SCAN", "starting_structure": "a calculated one from the Alexandria database"}, "ground_state": {"method": "r²SCAN", "program": "our DFT code", "energy_above_hull_meV_per_atom": 42, "magnetic_order": "none"}, "run_times": {"this_property": ["Our DFT code, r²SCAN single point with Bader charges (10 atoms, 484 k-points): 20 s on 4 vCPUs (AMD EPYC)."]}}